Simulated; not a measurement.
{"formula": "BiAl2S4", "space_group": "P4/nnc", "property": "point defect", "of": {"defect": "As on S's site"}, "method": {"name": "r²SCAN supercell at one k-point, searched from several starting structures in PBEsol, corrected for its size, and set against HSE06's band edges", "program": "VASP 6.6.1, with our DFT code for the band edges and the permittivity, and pydefect 0.10.1 for the correction", "known_error": "Twenty-four acceptors' levels were 0.26 eV from measured ones on average, and mostly too deep; formation energies were 0.5 eV off for Schottky and Frenkel pairs, nearly all in halides, and a like calculation of neutral oxygen vacancies was 0.8 eV off."}, "notes": ["Charges from +3 to −1 were calculated, in a supercell of 56 atoms whose images lie 10.8 Å apart. There, at one mean-value k-point, away from Γ, VASP relaxed 15 defect structures with PBEsol, and then, with r²SCAN, the best at each charge that the defect held. A relaxation stops, often at its first step in the second functional, once it is predicted to gain under 4 meV more in the first or 8 meV in the second, and that gain is counted. One that runs out of steps may have up to 50 meV left. The size correction (after Kumagai and Oba) uses a static permittivity of 7.6 to 15.8 by axis.", "The band edges are HSE06's, by our DFT code, 3.4 eV apart. Aligned by the mean electrostatic potential, HSE06's valence-band top lies 0.30 eV below r²SCAN's, and its conduction-band bottom 0.11 eV above r²SCAN's, whose gap is 2.97 eV with the supercell's settings. These values leave out spin–orbit coupling, which narrows the ground state's gap by 0.96 eV. Unless it is said below, a deep level stays put while those edges move, so its depth changes by that edge's shift.", "Only the nearest neighbours are listed, so longer bonds may be left out.", "The remaining notes are on the crystal's structure and ground state.", "Without spin–orbit coupling, the gap in r²SCAN of a compound of Pb, Bi or Po can be far wider than the real one, as it is in PbTe and Bi₂Te₃.", "With spin–orbit coupling a gap in r²SCAN is usually too narrow, so it needn't be nearer the real one than the gap without."], "caution": "Some of these results are doubtful; see the notes after them.", "structure": {"origin_choice": 2, "cell": {"a": 7.621, "c": 11.944}, "sites": [["Bi", "4e", 0.25, 0.25, 0.1188], ["Al", "4c", 0.25, 0.75, 0.75], ["Al", "4d", 0.25, 0.75, 0], ["S", "16k", 0.0895, 0.5944, 0.6251]], "relaxed_in": "r²SCAN", "starting_structure": "a calculated one from the Materials Project"}, "values": {"stable_charges": null, "transition_levels": null, "formation_energy_with_fermi_level_at_valence_band_top_eV": null, "formation_energy_with_fermi_level_in_mid_gap_eV": null}, "ground_state": {"method": "r²SCAN", "program": "our DFT code", "energy_above_hull_meV_per_atom": 0, "magnetic_order": "none"}, "notes_on_the_results": {"notes": ["The defect's levels aren't settled, since at a charge of +3 the whole cell rearranged. Started from the same rearrangement, the perfect supercell gains nothing that matters in PBEsol, so the rearrangement is the defect's own, and reaches too far for this cell.", "The study goes on without counting those runs of the defect, so none of the numbers below is settled. As the Fermi level rises through the gap, the defect's charge goes from +3 to +1, then 0, then −1. (+3/+1) lies 0.49 eV above the valence-band top and 2.89 eV below the conduction-band bottom. It takes more than one electron at once (negative U), and there the charge +2 lies 0.14 eV higher. (+1/0) isn't settled: it comes out 0.65 eV above the valence-band top and 2.73 eV below the conduction-band bottom, but would move towards the trapped hole's level by as much as that one is too deep. The crossing (+1/−1) doesn't depend on that, and lies 0.86 eV above the valence-band top. (0/−1) lies 1.08 eV above the valence-band top and 2.30 eV below the conduction-band bottom: its hole traps itself on a single As (one with 2 Al and 1 Bi neighbours). That comes from the closed shell's own orbital, counted from the band edge, which avoids the self-interaction that spreads such a carrier. This level moves with that edge, so HSE06's shift is no part of its depth. A missing state could only deepen the acceptor level.", "At a charge of −1, it has 2 Al at 2.40 Å and 1 Bi at 2.76 Å, where S had 2 Al at 2.27 Å and 1 Bi at 2.85 Å, and lies 0.3 Å off the site. At a charge of +1, it has 2 Al at 2.46 Å and 1 Bi at 2.69 Å, where S had 2 Al at 2.27 Å and 1 Bi at 2.85 Å, and lies 0.3 Å off the site. At a charge of +3, it has 2 Al at 2.40 to 2.49 Å, 1 S at 2.42 Å and 1 Bi at 2.85 Å, where S had 2 Al at 2.27 Å and 1 Bi at 2.85 Å, and lies 0.3 Å off the site, and one Al atom has moved 1.6 Å off its site. At a charge of 0 the defect has the trapped hole. 52% of its orbital is on one As, with 13% on one Bi and 6% on one S, up to 5.7 Å away. The As's 2 bonds to Al, of 2.40 Å, lengthen by 0.02 Å, and its bond to Bi, of 2.76 Å, lengthens by 0.07 Å. The As moves 0.21 Å relative to those neighbours.", "Formation energy, not settled: 1.09 eV with the Fermi level in mid-gap (0.07 eV at the valence-band top and −0.60 eV at the conduction-band bottom), under the conditions of growth that favour the defect most, with chemical potentials, counted from the elements at 0 K, of −0.07 eV for As and −1.02 eV for S, in equilibrium with solid Al₂S₃ from the Materials Project and solid BiAs (structure by analogy). Where the energy is below zero, the defect would form until it had moved the Fermi level.", "At a charge of 0 the defect can capture an electron from the conduction-band bottom, which frees 2.30 eV. Its luminescence isn't settled, since its levels aren't, so these numbers are only for information. The atoms then move, by 5.0 amu^½ Å in mass-weighted distance, and give 0.59 eV to phonons, so the emission peaks at 1.71 eV. Of that relaxation, 0.19 eV is the correction for the cell's size, mostly for the ions' polarisation beyond it. The motion and its forces are only those within the cell. By the forces that set off that motion, the phonons' mean energy is 30 meV, and so the Huang–Rhys factor is 20. That makes the band 0.31 eV wide at half its height in the cold, and 0.43 eV at 300 K. The two states' parabolas cross 1.2 eV up, which is the classical barrier to capture without light. Any error in HSE06's gap passes into these energies.", "At a charge of +3 at least one starting structure didn't settle, or rearranged the whole cell, and is left out.", "These further numbers aren't settled. Another state at a charge of +3 isn't counted, since the whole cell rearranged. If it is counted, then by r²SCAN's own states, at +3, +2, +1, 0 and −1, without the trapped one, (+3/+1) lies 0.63 eV above the valence-band top."]}, "run_times": {"this_property": ["Our DFT code, r²SCAN single point (28 atoms, 18 k-points): 14 s on 4 vCPUs (AMD EPYC).", "Our DFT code, HSE06 single point with band energies (28 atoms, 18 k-points, bands at 4 k-points): 2.2 min on 32 vCPUs (AMD EPYC).", "Our DFT code, r²SCAN single point with band energies (28 atoms, 32 k-points, bands at 4 k-points): 23 s on 4 vCPUs (AMD EPYC).", "Our DFT code, r²SCAN DFPT Γ-point phonons, permittivity and Born charges with their ground state (28 atoms, 18 k-points, further k-points of its own for the field's response): 62 s on 16 vCPUs (AMD EPYC).", "pydefect, finite-size charge corrections, 46 runs: 2 to 6 s each on 4 vCPUs, summing to 2.2 min.", "Its runs, timed or not, include those on the perfect crystal, and any on an element, but not those behind its hull of competing phases."]}}